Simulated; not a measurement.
{"material": "amorphous Tm₀.₉Ta₀.₁O₁.₆ on GaN", "family": "amorphous insulators on GaN and silicon carbide", "design": {"channel": "GaN", "host": "Tm", "guest": "Ta", "share": 0.1, "nitrogen": 0}, "what": "one cell of amorphous Tm₀.₉Ta₀.₁O₁.₆", "formula": "Ta4Tm34O61", "method": "Quenched from the melt with the learned potential PET-MAD, which also gave the vibrations, and relaxed with its cell in r²SCAN (our DFT code). The gap with vibrations is from one snapshot, so its difference from the gap at rest is noisy. A gap is at Γ. It passes over one filled level for every 20 anions, and up to as many empty ones that are spread over fewer than ten atoms. The optical permittivity is from r²SCAN in VASP.", "check_against_measurements": {"summary": "Barriers for holes were compared with 18 photoemission values from three groups, mostly of simple oxides on GaN. A change of insulator within one group's values was 0.63 eV off, against 1.03 eV for predicting no change, but among the metal oxides alone it was hardly better than predicting no change. Barriers for electrons failed the same check (1.6 eV off, no better than no change), and oxynitrides, the interface's own dipole and the other properties are unchecked.", "properties": {"barrier for holes": {"bar": "missed, with an error in a change of 0.63 eV, where 0.5 was allowed and predicting no change gives 1.03", "least_change_taken_as_resolved": "0.65 eV"}}, "failed": {"barrier for electrons": "an error in a change of 1.63 eV, against a bar of 0.50 and 1.60 for predicting no change"}}, "known_limit": "Against 12 measured cases on GaN and SiC, ten of this method's conduction edges were within about 0.8 eV, as often high as low. MgO's was about 3 eV too low, and that of an oxide of Al and Ti 1.5 eV too high. So a change in the barrier for electrons between insulators was no better than predicting none. Where our DFT code holds a lanthanide's 4f shell in the core, it uses pslibrary's PAW files with an added f projector. That projector was set by agreement with VASP, so a repeat in VASP isn't wholly independent.", "caveats": ["The learned potential treated Tm as Lu. DFT has Tm with its 4f shell in the core, so the edges leave out any 4f levels.", "By our own rule, a cell is partly crystallised if its cations' strongest Bragg peak is over half a perfect crystal's. Glassy ones have 0.15 to 0.4 of it, and some lie between.", "The hybrid's gaps of these glasses can miss those of real films by about 2 eV either way. Silica's is 9.9 eV against a measured 8.9 (Afanas'ev and Stesmans, 2000), and MgO's barriers on GaN are 2.3 eV for holes and 0.1 for electrons, against a measured 1.2 and 2.8 (Supardan and colleagues, 2019)."], "quench_ps": 15.3, "partly_crystallised": false, "density_g_cm3": 8.964, "optical_permittivity_zz": 3.781, "gap_ev": {"r2scan": 4.153, "hse06": 5.151, "dielectric_dependent_pbe0": 6.024, "dielectric_dependent_pbe0_with_vibrations": 5.721}, "cations": {"Ta": {"anions_around": 5.5, "median_bond_angstrom": 1.96}, "Tm": {"anions_around": 6.382, "median_bond_angstrom": 2.248}}, "largest_force_left_ev_angstrom": 0.02, "structure_from_learned_potential": {"lattice_angstrom": [[11.114, 0.0, 0.0], [0.0, 11.114, 0.0], [0.0, 0.0, 11.114]], "sites_fractional": [["Ta", 0.9617, 0.3435, 0.1878], ["O", 0.1996, 0.9374, 0.4721], ["O", 0.8857, 0.3165, 0.3468], ["Tm", 0.9282, 0.5423, 0.8259], ["Tm", 0.2535, 0.3075, 0.1141], ["Tm", 0.5746, 0.9704, 0.5397], ["Tm", 0.1098, 0.0821, 0.3571], ["Tm", 0.9178, 0.3732, 0.5452], ["O", 0.2799, 0.3963, 0.9398], ["O", 0.0747, 0.9549, 0.2223], ["O", 0.2745, 0.41, 0.303], ["Tm", 0.1562, 0.5701, 0.2813], ["O", 0.9777, 0.767, 0.5011], ["O", 0.5415, 0.8413, 0.1649], ["O", 0.2491, 0.2594, 0.6849], ["Tm", 0.9929, 0.0651, 0.0737], ["Tm", 0.5312, 0.5565, 0.576], ["O", 0.3765, 0.6505, 0.6388], ["Tm", 0.5624, 0.0137, 0.8424], ["Tm", 0.7996, 0.7317, 0.5906], ["O", 0.6872, 0.1311, 0.4954], ["O", 0.4439, 0.3872, 0.1169], ["O", 0.9545, 0.2171, 0.6339], ["O", 0.6327, 0.3252, 0.261], ["Tm", 0.7365, 0.1682, 0.3152], ["Tm", 0.5409, 0.2143, 0.0841], ["O", 0.1983, 0.6579, 0.4379], ["O", 0.4814, 0.1485, 0.6166], ["Tm", 0.8268, 0.0723, 0.6315], ["Tm", 0.9132, 0.8675, 0.3257], ["Ta", 0.0643, 0.905, 0.5829], ["O", 0.6546, 0.8519, 0.9297], ["Tm", 0.8765, 0.6718, 0.1085], ["O", 0.015, 0.6702, 0.9728], ["Tm", 0.1791, 0.556, 0.9547], ["Tm", 0.4114, 0.7576, 0.0448], ["O", 0.3052, 0.8992, 0.126], ["Tm", 0.2956, 0.0777, 0.6011], ["O", 0.9246, 0.0845, 0.8732], ["O", 0.9181, 0.9095, 0.6792], ["Tm", 0.0921, 0.6088, 0.5914], ["O", 0.6738, 0.9627, 0.6978], ["O", 0.7718, 0.7809, 0.2265], ["O", 0.2618, 0.6469, 0.1453], ["O", 0.1495, 0.1784, 0.9821], ["Tm", 0.9628, 0.8735, 0.867], ["Tm", 0.6111, 0.7437, 0.3319], ["O", 0.0909, 0.4371, 0.491], ["O", 0.8766, 0.2451, 0.0869], ["O", 0.5269, 0.6346, 0.9334], ["O", 0.9677, 0.0136, 0.4679], ["O", 0.6677, 0.089, 0.983], ["Tm", 0.5952, 0.4941, 0.0458], ["O", 0.1302, 0.0294, 0.6927], ["O", 0.1104, 0.5441, 0.7746], ["Tm", 0.4617, 0.4533, 0.2993], ["Tm", 0.7377, 0.4694, 0.3362], ["O", 0.6418, 0.3343, 0.9695], ["O", 0.0181, 0.7113, 0.2339], ["O", 0.4715, 0.8841, 0.3973], ["O", 0.8378, 0.7253, 0.7962], ["O", 0.4664, 0.3804, 0.4835], ["O", 0.7, 0.6148, 0.462], ["O", 0.432, 0.156, 0.9013], ["O", 0.4596, 0.6292, 0.4054], ["O", 0.3601, 0.1406, 0.1404], ["Tm", 0.3819, 0.3129, 0.8102], ["O", 0.4006, 0.9127, 0.6314], ["Tm", 0.2868, 0.0375, 0.9851], ["Ta", 0.6737, 0.7038, 0.8597], ["O", 0.2575, 0.1711, 0.4388], ["Tm", 0.0662, 0.2093, 0.7969], ["O", 0.0804, 0.2194, 0.2214], ["Tm", 0.4328, 0.9827, 0.2408], ["O", 0.7036, 0.2127, 0.7237], ["O", 0.7575, 0.5866, 0.9624], ["O", 0.5971, 0.0776, 0.2199], ["Tm", 0.2644, 0.3492, 0.4908], ["O", 0.1157, 0.9373, 0.965], ["O", 0.8886, 0.88, 0.0402], ["Tm", 0.3257, 0.7853, 0.7631], ["O", 0.7151, 0.3746, 0.5179], ["O", 0.0918, 0.4399, 0.1243], ["O", 0.8442, 0.0346, 0.2283], ["O", 0.4127, 0.9033, 0.898], ["Tm", 0.1363, 0.8045, 0.1049], ["O", 0.9349, 0.3531, 0.8507], ["O", 0.1506, 0.7847, 0.6745], ["Ta", 0.6005, 0.2751, 0.602], ["O", 0.7241, 0.8629, 0.4614], ["O", 0.9041, 0.5505, 0.6307], ["Tm", 0.7102, 0.9393, 0.1101], ["O", 0.2652, 0.7166, 0.9259], ["O", 0.53, 0.3926, 0.7071], ["Tm", 0.341, 0.7669, 0.4842], ["O", 0.6116, 0.5683, 0.2226], ["O", 0.6282, 0.6812, 0.6977], ["Tm", 0.7885, 0.2352, 0.9025], ["O", 0.8681, 0.4933, 0.1942]]}, "structure_after_r2scan": {"lattice_angstrom": [[11.166, 0.037, 0.031], [0.037, 11.092, -0.073], [0.031, -0.073, 11.134]], "sites_fractional": [["Ta", 0.9616, 0.3433, 0.1867], ["O", 0.2024, 0.9372, 0.4705], ["O", 0.8849, 0.3188, 0.3453], ["Tm", 0.9272, 0.5431, 0.8256], ["Tm", 0.2526, 0.3082, 0.1131], ["Tm", 0.5769, 0.9712, 0.5434], ["Tm", 0.1093, 0.0831, 0.358], ["Tm", 0.9162, 0.372, 0.5449], ["O", 0.2783, 0.3931, 0.9373], ["O", 0.0711, 0.9554, 0.2235], ["O", 0.2725, 0.4081, 0.3009], ["Tm", 0.1528, 0.5694, 0.2803], ["O", 0.9813, 0.7642, 0.5002], ["O", 0.5387, 0.8455, 0.1682], ["O", 0.2503, 0.2577, 0.6838], ["Tm", 0.9918, 0.0659, 0.0765], ["Tm", 0.5347, 0.5553, 0.5749], ["O", 0.381, 0.6486, 0.6406], ["Tm", 0.5618, 0.0096, 0.8459], ["Tm", 0.8015, 0.7331, 0.5923], ["O", 0.6904, 0.1297, 0.4975], ["O", 0.4413, 0.3894, 0.1147], ["O", 0.9589, 0.2162, 0.6307], ["O", 0.6314, 0.3272, 0.2549], ["Tm", 0.7348, 0.1714, 0.3172], ["Tm", 0.5403, 0.2156, 0.0884], ["O", 0.2035, 0.6505, 0.4383], ["O", 0.4831, 0.1502, 0.613], ["Tm", 0.8318, 0.0706, 0.6318], ["Tm", 0.9118, 0.8674, 0.3272], ["Ta", 0.068, 0.9031, 0.5815], ["O", 0.655, 0.8507, 0.9337], ["Tm", 0.8738, 0.6715, 0.1081], ["O", 0.0128, 0.6653, 0.974], ["Tm", 0.178, 0.5549, 0.9533], ["Tm", 0.4103, 0.7573, 0.0497], ["O", 0.3023, 0.9016, 0.1295], ["Tm", 0.297, 0.0764, 0.6011], ["O", 0.9231, 0.0843, 0.8677], ["O", 0.9205, 0.9052, 0.6766], ["Tm", 0.0912, 0.6079, 0.5892], ["O", 0.6774, 0.9646, 0.7005], ["O", 0.7702, 0.7835, 0.2267], ["O", 0.2619, 0.6471, 0.1486], ["O", 0.1471, 0.1774, 0.9821], ["Tm", 0.9583, 0.8793, 0.8671], ["Tm", 0.6106, 0.7463, 0.3335], ["O", 0.0892, 0.4343, 0.4884], ["O", 0.8778, 0.2454, 0.0839], ["O", 0.5257, 0.636, 0.9324], ["O", 0.9699, 0.0115, 0.4697], ["O", 0.667, 0.0898, 0.9855], ["Tm", 0.5935, 0.4939, 0.0433], ["O", 0.1309, 0.0279, 0.6928], ["O", 0.1097, 0.5452, 0.7729], ["Tm", 0.4579, 0.4579, 0.2982], ["Tm", 0.7358, 0.4712, 0.3328], ["O", 0.6361, 0.3321, 0.965], ["O", 0.0156, 0.7117, 0.2332], ["O", 0.4715, 0.8852, 0.4022], ["O", 0.8374, 0.7265, 0.7975], ["O", 0.4649, 0.3824, 0.48], ["O", 0.701, 0.6161, 0.4614], ["O", 0.429, 0.1522, 0.8982], ["O", 0.4621, 0.6313, 0.4076], ["O", 0.3601, 0.1421, 0.1389], ["Tm", 0.3854, 0.3112, 0.8087], ["O", 0.4042, 0.9138, 0.6395], ["Tm", 0.2858, 0.0365, 0.986], ["Ta", 0.6736, 0.703, 0.8599], ["O", 0.2624, 0.1681, 0.4357], ["Tm", 0.0675, 0.2098, 0.7964], ["O", 0.0786, 0.2179, 0.2208], ["Tm", 0.4288, 0.9858, 0.2467], ["O", 0.7085, 0.2177, 0.721], ["O", 0.7566, 0.5845, 0.9602], ["O", 0.5945, 0.0794, 0.2245], ["Tm", 0.2654, 0.3476, 0.489], ["O", 0.1137, 0.9368, 0.9649], ["O", 0.8883, 0.8831, 0.0425], ["Tm", 0.3287, 0.782, 0.7671], ["O", 0.7139, 0.3742, 0.5127], ["O", 0.0914, 0.4382, 0.1221], ["O", 0.8424, 0.0374, 0.2311], ["O", 0.414, 0.8994, 0.9046], ["Tm", 0.1346, 0.8045, 0.1039], ["O", 0.9336, 0.3523, 0.8483], ["O", 0.162, 0.7829, 0.6641], ["Ta", 0.6038, 0.2745, 0.6011], ["O", 0.7273, 0.8632, 0.463], ["O", 0.904, 0.5515, 0.6299], ["Tm", 0.708, 0.9411, 0.1135], ["O", 0.2615, 0.7188, 0.9302], ["O", 0.5323, 0.3939, 0.7051], ["Tm", 0.3397, 0.7662, 0.4889], ["O", 0.6094, 0.5719, 0.2203], ["O", 0.6303, 0.6813, 0.6978], ["Tm", 0.7871, 0.2345, 0.9024], ["O", 0.8676, 0.494, 0.1932]]}, "run_times": ["r²SCAN and HSE06 on the channel's crystal in our DFT code (4 atoms): 11 s on 16 vCPUs (Intel Xeon).", "melt, quench and vibrations of the glass with PET-MAD, 6 runs (99 atoms): 2,076 to 2,192 s each on 4 vCPUs (AMD EPYC).", "r²SCAN relaxation of the glass in our DFT code, 6 runs (99 atoms): 139 to 626 s each on 16 vCPUs (Intel Xeon).", "levels of the glass in our DFT code, once with HSE06 and twice with dielectric-dependent PBE0, 6 runs (99 atoms): 319 to 425 s each on 16 vCPUs (Intel Xeon).", "melt and quench of the insulator on the channel with PET-MAD, 10 runs (281 atoms): 775 to 2,144 s each on 16 vCPUs (AMD EPYC, Intel Xeon).", "r²SCAN relaxation of the stack in our DFT code, 10 runs (371 atoms): 350 to 1,173 s each on 16 vCPUs (AMD EPYC, Intel Xeon)."]}